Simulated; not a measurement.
{"formula": "SrCeO2Br", "space_group": "Cmc2_1", "property": "orbital make-up of the electronic states", "method": {"name": "r²SCAN+U (U = 1 eV on Ce), with Löwdin's projections of the states", "program": "dft", "known_error": "We haven't tested it with a U on an f shell, and without a U another choice of orbitals often changes a share by 10 to 60% of itself, and typically moves a centre by 0.1 eV, or by 0.3 for an early metal's d and 0.7 for a metal's p."}, "notes": ["The DFT code projects the states on free atoms' orbitals, made orthogonal by Löwdin's method, and our own script averages over energy, so counts and shares are approximate.", "A shell's centre is the mean energy of the middle 80% of its filled states, over all its element's atoms, and its marks are the means around their 10% and 90% points. Its count includes its share of the bonds, so a formally empty shell has one too.", "What a shell has below the lowest energy that is counted, as in the 2s bands of N, O and F, is left out, so its count can be short.", "Energies are from the valence-band top, and states are counted down to −12 eV. A shell may have gaps between its marks, so its centre is a mean and needn't be a level. Weight in a distant band can pull a mark far out, and the centre too.", "The U lowers the filled states of the shell that it acts on and raises the empty ones, so these figures depend on its size.", "The shares of the highest filled and the lowest empty state are means over any states that are degenerate with them. Those within 0.3 eV can differ, since a flatter band nearby can outweigh that state.", "The empty d shell of Sr is projected on for the shares, and not for the counts.", "The d shells of Sr and Ce are wide enough to take in part of the neighbours' states, so their weight in the filled states can be too high.", "These states are calculated without spin–orbit coupling, which would split Br 4p and Ce 4f.", "The remaining notes are on the crystal's structure and ground state.", "In our tests on UO₂, CeO₂ and CeF₃, the gap in r²SCAN+U was about 1 to 3 eV too narrow (against the measured gaps in Chen and Kaltsoyannis, J. Phys. Chem. C 126, 11426, 2022; Lukens et al., Chemical Science, 2023; and Itoh et al., Journal of Luminescence, 2009).", "r²SCAN+U can choose the wrong magnetic order, or give one to a crystal that really has none."], "caution": "Some of these results are doubtful; see the notes after them.", "values": {"filled_shells": {"Ce 5d": {"electrons_per_atom": 1.3, "centre_eV": -4.47, "lower_mark_eV": -5.4, "upper_mark_eV": -3.5}, "Ce 4f": {"electrons_per_atom": 1.2, "centre_eV": -0.48, "lower_mark_eV": -3.6, "upper_mark_eV": 0.0}, "O 2p": {"electrons_per_atom": 4.9, "centre_eV": -3.85, "lower_mark_eV": -4.7, "upper_mark_eV": -3.0}, "Br 4p": {"electrons_per_atom": 5.6, "centre_eV": -4.96, "lower_mark_eV": -5.6, "upper_mark_eV": -4.1}}, "shares_within_0.3_eV_of_the_valence_band_top_percent": {"Ce 4f": 96, "Ce 5d": 2, "O 2p": 1, "the rest": 1}, "shares_within_0.3_eV_of_the_conduction_band_bottom_percent": {"Ce 5d": 20, "Sr 4d": 9, "O 2p": 1, "Br 4p": 1, "Ce 4f": 1, "the rest": 68}, "shares_of_the_highest_filled_state_percent": {"Ce 4f": 94, "O 2p": 2, "Ce 5d": 2, "Br 4p": 1, "the rest": 1}, "shares_of_the_lowest_empty_state_percent": {"Ce 5d": 19, "Sr 4d": 10, "the rest": 71}, "other_spins_edge_below_the_valence_band_top_eV": 2.82, "other_spins_edge_above_the_conduction_band_bottom_eV": 0.09, "top_and_bottom_have_opposite_spins": false}, "structure": {"cell": {"a": 5.875, "b": 13.129, "c": 5.84}, "sites": [["Sr", "4a", 0, 0.089, 0], ["Ce", "4a", 0, 0.42, 0.0052], ["O", "8b", 0.2369, 0.4999, 0.2491], ["Br", "4a", 0, 0.2489, 0.477]], "relaxed_in": "r²SCAN+U (U = 1 eV on Ce)", "starting_structure": "a calculated one, made by putting other elements into a structure from the Materials Project or the Crystallography Open Database and relaxing it with the learned potential PET-OMat"}, "ground_state": {"method": "r²SCAN+U", "program": "dft", "energy_above_hull_meV_per_atom": 36, "magnetic_order": "ferromagnetic", "kind_of_order_is_decided_in_this_method": false}, "notes_on_the_results": {"notes": ["The rest of the states lies in shells that aren't named, such as most elements' outer s, or in no orbital, as between the atoms. At the conduction-band bottom it is so large that the named shells are a poor description. Most metals' empty p shells aren't projected on, so their neighbours' counts and shares take in part of that weight.", "The remaining notes are on the crystal's structure and ground state.", "The crystal's relaxation began in space group Cmcm with 10 atoms in the primitive cell, and didn't keep that symmetry.", "The magnetic order is undecided, since the lowest states are too close to rank with confidence.", "The gap depends on the order: in r²SCAN+U and on the same k-points, another state, with opposed spins and no net moment, has a gap that is 0.06 eV wider.", "The electrons with a U may settle in several states, and this is the lowest that a search found in this cell. An order of f orbitals can distort a crystal far more here than it really does."]}, "run_times": {"this_property": ["r²SCAN+U single point with density of states, 2 runs (10 atoms, 180 k-points, 1,210-point k-mesh for the density of states, spin-polarised): 83 to 87 s each on 16 vCPUs (Intel Xeon).", "Of these, the runs added for the analysis of the shells (methods run: r²SCAN+U) used 23 vCPU-minutes.", "Of these, the runs added for the analysis of the band edges (methods run: r²SCAN+U) used 22 vCPU-minutes.", "A calculation may also rest on runs that weren't added for it."]}}